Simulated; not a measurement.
{"formula": "AgZr4S8", "space_group": "F-43m", "property": "relaxed structure and formation energy", "method": {"name": "r²SCAN", "program": "dft", "known_error": "On compounds other than oxides and halides in our tests, it missed measured formation enthalpies by 0.06 eV per atom and volumes by 1.6% on average. Its competing phases and elements may have used any of our builds. Put on one zero, their energies agreed within 0.13 meV per atom in nine of ten, but about one magnetic run in fifty ended in another state."}, "notes": ["A learned potential took the relaxation's first steps, and DFT finished it. No distortion of lower symmetry was looked for, except any that an order of spins or orbitals brings, so the crystal may be unstable against one.", "The hull is built from a list of measured and predicted phases of these elements, in the same method. Most of those were relaxed by a learned potential and then loosely by DFT, which in a few left the potential's cell as it was.", "In our tests the cohesive energies of 22 transition metals missed by 0.4 eV per atom on average, and a compound carries its elements' errors in proportion.", "The states at the Fermi level are averaged over about 0.1 eV.", "A label such as S1 counts that element's sites, in the structure's order.", "The formation energy is relative to fcc Ag, ω-Zr (lower in r²SCAN than its usual form) and orthorhombic S₈.", "Our list of phases has no other structure of this formula, so none was compared."], "structure": {"cell": {"a": 10.634}, "sites": [["Ag", "4a", 0, 0, 0], ["Zr", "16e", 0.3779, 0.3779, 0.3779], ["S", "16e", 0.1341, 0.1341, 0.1341], ["S", "16e", 0.619, 0.619, 0.619]], "relaxed_in": "r²SCAN", "before_relaxation": {"source": "a calculated one from the Alexandria database", "space_group": "F-43m", "cell": {"a": 10.684}, "sites": [["Ag", "4a", 0, 0, 0], ["Zr", "16e", 0.3781, 0.3781, 0.3781], ["S", "16e", 0.1342, 0.1342, 0.1342], ["S", "16e", 0.6191, 0.6191, 0.6191]]}}, "values": {"formation_energy_eV_per_atom": -1.636, "energy_above_hull_meV_per_atom": 19, "cohesive_energy_eV_per_atom": 5.43, "band_gap_eV": 0.0, "states_at_fermi_level_per_eV_per_atom": 0.31, "unenhanced_sommerfeld_coefficient_mJ_per_K2_per_mol_of_atoms": 0.74, "density_g_per_cm3": 4.03, "volume_Å3_per_atom": 23.13, "magnetic_order": "none", "dimensions_of_bonding": 3, "is_polar": false, "nearest_neighbours_Å": {"Ag–S": 2.47, "Zr–S": 2.56}, "neighbours": {"Ag": "4 S at 2.47 Å [AgS₄ tetrahedron]", "Zr": "6 S (3 at 2.56 and 3 at 2.60 Å) [ZrS₆ octahedron, angles 84 to 94°]", "S1": "1 Ag at 2.47 Å and 3 Zr at 2.60 Å", "S2": "3 Zr at 2.56 Å"}, "shortest_distances_of_other_pairs_Å": {"Zr–Zr": 3.67}, "lowest_mixture_of_other_formulas": [{"formula": "ZrS2", "space_group": "P-3m1", "share_of_atoms": 0.923, "formation_energy_eV_per_atom": -1.793, "structure_is_from": "the Materials Project"}, {"formula": "Ag", "share_of_atoms": 0.077}], "energy_above_that_mixture_meV_per_atom": 19}, "notes_on_the_results": {"notes": ["Through its 4 S, Ag shares corners with 12 Zr. Through its 6 S, Zr shares edges with 6 Zr, and corners with 3 Ag.", "The relaxed crystal is itself among the listed phases, one built by analogy with a form of CuZr₄S₈.", "No lower state came from starting with parallel spins. The first, coarse run had moments, which died in the relaxation.", "Its Fermi level lies about 0.7 eV above a gap of about 0.8 eV, with 1 electron between them for every 13 atoms."]}, "run_times": {"relaxation_and_ground_state": ["The learned potential PET-MAD, first guess at the structure, which DFT may not use (13 atoms): 15 s on 4 vCPUs (AMD EPYC).", "r²SCAN single point, 5 runs (13 atoms): from 10 s (5×5×5 k-mesh, light settings) to 27 s (7×7×7 k-mesh) on 4 vCPUs (Intel Xeon), summing to 1.7 min.", "r²SCAN relaxation, 2 runs (13 atoms, 5×5×5 k-mesh, spin-polarised, 5 steps): 14 to 21 s each on 16 vCPUs (Intel Xeon).", "r²SCAN single point with band energies (13 atoms, 6×6×6 k-mesh, bands at 47 k-points): 22 s on 16 vCPUs (Intel Xeon).", "Together these used 23 vCPU-minutes."]}}